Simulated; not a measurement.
{"series": "Core levels after adsorption of AlMe3 on monoclinic HfO₂(-111)", "what_changes": "how the surface is ended", "about": "These values are gathered from the members' own records, and the series may have further members that aren't given here. A pair of members is compared in the methods that have both. The methods disagree on it if two put it in opposite orders, each by more than any stated margin, and it's otherwise too close to tell if one is within that margin. Signs are counted likewise. A percentage is null where the mean size is within the margin. Agreement between methods doesn't show that they're right.", "quantities": [{"quantity": "Al 2p3/2 binding energy from the clean face's vacuum level, in eV", "methods_and_checks": ["Plane-wave PAW DFT in VASP 6.6.1, as the difference of total energies with and without a core hole, corrected on a surface for the hole's periodic images. Each functional takes the same structure, which r²SCAN+rVV10 in our DFT code relaxed, mostly from a learned potential's proposal. Each element's binding energies are tied to one measured line, so the functionals' agreement on their size shows little, and it's their changes between members that test them. The runs have a frozen core, and on our test molecules r²SCAN's 2p shifts of Al, Si, P and S were on average 6 to 7% larger than all-electron PySCF's, by up to 0.6 eV, and some metals' were off by as large a share or more. A small shift whose initial- and final-state parts nearly cancel can be off by a larger one. A member with unlike atoms of an element gives the sort that its note names. Unless the quantity names an element, that atom can be of another element from one member to the next, as the one that binds comes first. Outside metals each face has its own zero, its vacuum level, so a change of binding energy between faces includes that of their potentials, and spectra wouldn't show it as it stands. Members can differ in their site and coverage, and their own records have the known errors."], "members": [{"member": "bare monoclinic HfO₂(-111)", "note": "2p3/2 of Al in AlMe3, bonded to 3 C, and to O of the surface; its sort is unchecked against measurements", "r²SCAN": 77.51, "HSE06": 77.44, "PBEsol": 77.43}, {"member": "fluorinated monoclinic HfO₂(-111), with 18.3 F per nm²", "note": "2p3/2 of Al in AlMe3, bonded to 2 C, and to F of the surface; its own record has a doubt; its sort is unchecked against measurements", "r²SCAN": 80.42, "HSE06": 80.47, "PBEsol": 80.24}, {"member": "hydroxylated monoclinic HfO₂(-111), with 2.3 terminal OH and 2.3 bridging OH per nm²", "note": "2p3/2 of Al in AlMe3, bonded to 3 C, and to 2 O of the surface; its sort is unchecked against measurements", "r²SCAN": 78.25, "HSE06": 78.22, "PBEsol": 78.09}], "agreement": {"margin": 0.1, "all methods": {"on_each_member's_sign": {"agree": 3, "disagree": 0}, "on_each_pair's_order": {"agree": 3, "disagree": 0}}, "HSE06 against r²SCAN": {"on_each_member's_sign": {"agree": 3, "disagree": 0}, "on_each_pair's_order": {"agree": 3, "disagree": 0}, "mean_difference": -0.0167, "mean_absolute_difference_as_percent_of_the_mean_size": 0.1, "mean_absolute_difference_in_changes_between_members_as_percent_of_their_mean_size": 4.1}, "PBEsol against r²SCAN": {"on_each_member's_sign": {"agree": 3, "disagree": 0}, "on_each_pair's_order": {"agree": 3, "disagree": 0}, "mean_difference": -0.14, "mean_absolute_difference_as_percent_of_the_mean_size": 0.2, "mean_absolute_difference_in_changes_between_members_as_percent_of_their_mean_size": 3.4}}}, {"quantity": "shift from free AlMe3's Al bonded to 3 C, in eV", "methods_and_checks": ["Plane-wave PAW DFT in VASP 6.6.1, as the difference of total energies with and without a core hole, corrected on a surface for the hole's periodic images. Each functional takes the same structure, which r²SCAN+rVV10 in our DFT code relaxed, mostly from a learned potential's proposal. Each element's binding energies are tied to one measured line, so the functionals' agreement on their size shows little, and it's their changes between members that test them. The runs have a frozen core, and on our test molecules r²SCAN's 2p shifts of Al, Si, P and S were on average 6 to 7% larger than all-electron PySCF's, by up to 0.6 eV, and some metals' were off by as large a share or more. A small shift whose initial- and final-state parts nearly cancel can be off by a larger one. A member with unlike atoms of an element gives the sort that its note names. Unless the quantity names an element, that atom can be of another element from one member to the next, as the one that binds comes first. Outside metals each face has its own zero, its vacuum level, so a change of binding energy between faces includes that of their potentials, and spectra wouldn't show it as it stands. Members can differ in their site and coverage, and their own records have the known errors."], "members": [{"member": "bare monoclinic HfO₂(-111)", "note": "2p3/2 of Al in AlMe3, bonded to 3 C, and to O of the surface; counted from free AlMe3's Al bonded to 3 C; its sort is unchecked against measurements", "r²SCAN": -1.83, "HSE06": -1.86, "PBEsol": -1.89}, {"member": "fluorinated monoclinic HfO₂(-111), with 18.3 F per nm²", "note": "2p3/2 of Al in AlMe3, bonded to 2 C, and to F of the surface; counted from free AlMe3's Al bonded to 3 C; its own record has a doubt; its sort is unchecked against measurements", "r²SCAN": 1.08, "HSE06": 1.16, "PBEsol": 0.92}, {"member": "hydroxylated monoclinic HfO₂(-111), with 2.3 terminal OH and 2.3 bridging OH per nm²", "note": "2p3/2 of Al in AlMe3, bonded to 3 C, and to 2 O of the surface; counted from free AlMe3's Al bonded to 3 C; its sort is unchecked against measurements", "r²SCAN": -1.09, "HSE06": -1.08, "PBEsol": -1.23}], "agreement": {"margin": 0.1, "all methods": {"on_each_member's_sign": {"agree": 3, "disagree": 0}, "on_each_pair's_order": {"agree": 3, "disagree": 0}}, "HSE06 against r²SCAN": {"on_each_member's_sign": {"agree": 3, "disagree": 0}, "on_each_pair's_order": {"agree": 3, "disagree": 0}, "mean_difference": 0.02, "mean_absolute_difference_as_percent_of_the_mean_size": 3.0, "mean_absolute_difference_in_changes_between_members_as_percent_of_their_mean_size": 3.8}, "PBEsol against r²SCAN": {"on_each_member's_sign": {"agree": 3, "disagree": 0}, "on_each_pair's_order": {"agree": 3, "disagree": 0}, "mean_difference": -0.12, "mean_absolute_difference_as_percent_of_the_mean_size": 9.0, "mean_absolute_difference_in_changes_between_members_as_percent_of_their_mean_size": 3.4}}}, {"quantity": "C 1s binding energy from the clean face's vacuum level, in eV", "methods_and_checks": ["Plane-wave PAW DFT in VASP 6.6.1, as the difference of total energies with and without a core hole, corrected on a surface for the hole's periodic images. Each functional takes the same structure, which r²SCAN+rVV10 in our DFT code relaxed, mostly from a learned potential's proposal. Each element's binding energies are tied to one measured line, so the functionals' agreement on their size shows little, and it's their changes between members that test them. The runs have a frozen core, and on our test molecules r²SCAN's 2p shifts of Al, Si, P and S were on average 6 to 7% larger than all-electron PySCF's, by up to 0.6 eV, and some metals' were off by as large a share or more. A small shift whose initial- and final-state parts nearly cancel can be off by a larger one. A member with unlike atoms of an element gives the sort that its note names. Unless the quantity names an element, that atom can be of another element from one member to the next, as the one that binds comes first. Outside metals each face has its own zero, its vacuum level, so a change of binding energy between faces includes that of their potentials, and spectra wouldn't show it as it stands. Members can differ in their site and coverage, and their own records have the known errors."], "members": [{"member": "bare monoclinic HfO₂(-111)", "note": "1s of C in AlMe3, bonded to 3 H and Al, and to Hf of the surface; its sort is unchecked against measurements", "r²SCAN": 288.63, "HSE06": 288.66, "PBEsol": 288.71}, {"member": "fluorinated monoclinic HfO₂(-111), with 18.3 F per nm²", "note": "1s of C in AlMe3, bonded to 3 H, and to Hf of the surface; its own record has a doubt; its sort is unchecked against measurements", "r²SCAN": 290.15, "HSE06": 290.25, "PBEsol": 290.11}, {"member": "hydroxylated monoclinic HfO₂(-111), with 2.3 terminal OH and 2.3 bridging OH per nm²", "note": "1s of C in AlMe3, bonded to 3 H and Al, and to Hf of the surface; its sort is unchecked against measurements", "r²SCAN": 288.13, "HSE06": 288.18, "PBEsol": 288.22}], "agreement": {"margin": 0.1, "all methods": {"on_each_member's_sign": {"agree": 3, "disagree": 0}, "on_each_pair's_order": {"agree": 3, "disagree": 0}}, "HSE06 against r²SCAN": {"on_each_member's_sign": {"agree": 3, "disagree": 0}, "on_each_pair's_order": {"agree": 3, "disagree": 0}, "mean_difference": 0.06, "mean_absolute_difference_as_percent_of_the_mean_size": 0.0, "mean_absolute_difference_in_changes_between_members_as_percent_of_their_mean_size": 3.5}, "PBEsol against r²SCAN": {"on_each_member's_sign": {"agree": 3, "disagree": 0}, "on_each_pair's_order": {"agree": 3, "disagree": 0}, "mean_difference": 0.0433, "mean_absolute_difference_as_percent_of_the_mean_size": 0.0, "mean_absolute_difference_in_changes_between_members_as_percent_of_their_mean_size": 6.4}}}, {"quantity": "shift from free AlMe3's C bonded to 3 H and Al, in eV", "methods_and_checks": ["Plane-wave PAW DFT in VASP 6.6.1, as the difference of total energies with and without a core hole, corrected on a surface for the hole's periodic images. Each functional takes the same structure, which r²SCAN+rVV10 in our DFT code relaxed, mostly from a learned potential's proposal. Each element's binding energies are tied to one measured line, so the functionals' agreement on their size shows little, and it's their changes between members that test them. The runs have a frozen core, and on our test molecules r²SCAN's 2p shifts of Al, Si, P and S were on average 6 to 7% larger than all-electron PySCF's, by up to 0.6 eV, and some metals' were off by as large a share or more. A small shift whose initial- and final-state parts nearly cancel can be off by a larger one. A member with unlike atoms of an element gives the sort that its note names. Unless the quantity names an element, that atom can be of another element from one member to the next, as the one that binds comes first. Outside metals each face has its own zero, its vacuum level, so a change of binding energy between faces includes that of their potentials, and spectra wouldn't show it as it stands. Members can differ in their site and coverage, and their own records have the known errors."], "members": [{"member": "bare monoclinic HfO₂(-111)", "note": "1s of C in AlMe3, bonded to 3 H and Al, and to Hf of the surface; counted from free AlMe3's C bonded to 3 H and Al; its sort is unchecked against measurements", "r²SCAN": -0.83, "HSE06": -0.82, "PBEsol": -0.84}, {"member": "fluorinated monoclinic HfO₂(-111), with 18.3 F per nm²", "note": "1s of C in AlMe3, bonded to 3 H, and to Hf of the surface; counted from free AlMe3's C bonded to 3 H and Al; its own record has a doubt; its sort is unchecked against measurements", "r²SCAN": 0.69, "HSE06": 0.76, "PBEsol": 0.57}, {"member": "hydroxylated monoclinic HfO₂(-111), with 2.3 terminal OH and 2.3 bridging OH per nm²", "note": "1s of C in AlMe3, bonded to 3 H and Al, and to Hf of the surface; counted from free AlMe3's C bonded to 3 H and Al; its sort is unchecked against measurements", "r²SCAN": -1.32, "HSE06": -1.3, "PBEsol": -1.33}], "agreement": {"margin": 0.1, "all methods": {"on_each_member's_sign": {"agree": 3, "disagree": 0}, "on_each_pair's_order": {"agree": 3, "disagree": 0}}, "HSE06 against r²SCAN": {"on_each_member's_sign": {"agree": 3, "disagree": 0}, "on_each_pair's_order": {"agree": 3, "disagree": 0}, "mean_difference": 0.0333, "mean_absolute_difference_as_percent_of_the_mean_size": 3.5, "mean_absolute_difference_in_changes_between_members_as_percent_of_their_mean_size": 3.0}, "PBEsol against r²SCAN": {"on_each_member's_sign": {"agree": 3, "disagree": 0}, "on_each_pair's_order": {"agree": 3, "disagree": 0}, "mean_difference": -0.0467, "mean_absolute_difference_as_percent_of_the_mean_size": 4.9, "mean_absolute_difference_in_changes_between_members_as_percent_of_their_mean_size": 5.5}}}, {"quantity": "shift from the substrate's own line, of a surface atom that the species has changed, in eV", "methods_and_checks": ["Plane-wave PAW DFT in VASP 6.6.1, as the difference of total energies with and without a core hole, corrected on a surface for the hole's periodic images. Each functional takes the same structure, which r²SCAN+rVV10 in our DFT code relaxed, mostly from a learned potential's proposal. Each element's binding energies are tied to one measured line, so the functionals' agreement on their size shows little, and it's their changes between members that test them. The runs have a frozen core, and on our test molecules r²SCAN's 2p shifts of Al, Si, P and S were on average 6 to 7% larger than all-electron PySCF's, by up to 0.6 eV, and some metals' were off by as large a share or more. A small shift whose initial- and final-state parts nearly cancel can be off by a larger one. A member with unlike atoms of an element gives the sort that its note names. Unless the quantity names an element, that atom can be of another element from one member to the next, as the one that binds comes first. Outside metals each face has its own zero, its vacuum level, so a change of binding energy between faces includes that of their potentials, and spectra wouldn't show it as it stands. Members can differ in their site and coverage, and their own records have the known errors."], "members": [{"member": "bare monoclinic HfO₂(-111)", "note": "4f7/2 of surface Hf bonded to 6 O, and to C of the species; its sort is unchecked against measurements", "r²SCAN": 0.03, "HSE06": 0.04, "PBEsol": 0.01}, {"member": "fluorinated monoclinic HfO₂(-111), with 18.3 F per nm²", "note": "4f7/2 of surface Hf bonded to 3 O and 4 F, and to C of the species; its own record has a doubt; its sort is unchecked against measurements. Its energy was slow to settle, probably as electrons drifted into a level that the hole pulls down, so every functional's value may include some or all of that transfer.", "HSE06": 0.57, "PBEsol": 0.56}, {"member": "hydroxylated monoclinic HfO₂(-111), with 2.3 terminal OH and 2.3 bridging OH per nm²", "note": "4f7/2 of surface Hf bonded to 6 O and H, and to C of the species; its sort is unchecked against measurements", "r²SCAN": 0.02, "HSE06": 0.03, "PBEsol": 0.01}]}]}